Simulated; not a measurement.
{"formula": "K4Nb6O17", "space_group": "Pnma", "property": "a calculation that gave no result", "of": "the optical frequencies, with the atoms that move in each", "method": {"name": "lattice dynamics at Γ, starting from the crystal as relaxed in vdW-DF3-opt2", "program": "VASP 6.6.1", "in_general": "The harmonic frequencies at the zone centre of the primitive cell are calculated in the ground state's own method and magnetic order, for a metal or an insulator. They leave out the longitudinal shift, anharmonicity and the rest of the zone, so they can't show that a crystal is stable. Against 15 or more crystals' measurements, r²SCAN's and HSE06's highest frequency was typically 2 or 3% off, more if soft. Our DFT code gives the force constants, or VASP the forces on displaced atoms, from which our own scripts take them. The scripts impose the crystal's symmetry and the acoustic sum rule, and find the modes."}, "notes": ["Its times may leave out other runs that it had begun."], "structure": {"cell": {"a": 32.9, "b": 7.843, "c": 6.482}, "sites": [["K", "4c", 0.0198, 0.25, 0.2188], ["K", "4c", 0.0848, 0.25, 0.6643], ["K", "4c", 0.2171, 0.25, 0.3496], ["K", "4c", 0.2807, 0.25, 0.847], ["Nb", "4c", 0.4049, 0.25, 0.3585], ["Nb", "4c", 0.4521, 0.25, 0.8146], ["Nb", "8d", 0.1257, 0.0067, 0.235], ["Nb", "8d", 0.1753, 0.0022, 0.7923], ["O", "4c", 0.0049, 0.25, 0.6268], ["O", "4c", 0.12, 0.25, 0.2119], ["O", "4c", 0.1701, 0.25, 0.7758], ["O", "4c", 0.342, 0.25, 0.2839], ["O", "4c", 0.3807, 0.25, 0.6952], ["O", "4c", 0.4293, 0.25, 0.1047], ["O", "4c", 0.4552, 0.25, 0.5102], ["O", "8d", 0.0673, 0.5113, 0.3064], ["O", "8d", 0.1086, 0.5113, 0.9105], ["O", "8d", 0.1486, 0.0033, 0.4975], ["O", "8d", 0.1798, 0.5033, 0.0922], ["O", "8d", 0.2265, 0.5245, 0.7058]], "relaxed_in": "vdW-DF3-opt2", "starting_structure": "a measured one from the Crystallography Open Database"}, "notes_on_the_results": {"notes": ["It was stopped before it finished."]}, "run_times": {"this_calculation": ["VASP, vdW-DF3-opt2 forces in one displaced cell for Γ phonons, unfinished (108 atoms, 18 k-points): 4.0 h on 16 vCPUs (Intel Xeon)."]}}